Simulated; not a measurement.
{"formula": "Mg(ClO4)2·2H2O", "space_group": "C2/m", "property": "lattice thermal conductivity", "of": {"temperature_K": 300}, "method": {"name": "harmonic phonons by finite displacements in r²SCAN+rVV10", "program": "Our DFT code for the forces and phonopy 4.13 for the interpolation, with our own scripts for the force constants and sums", "known_error": "In our tests of r²SCAN, 11 of 136 crystals with a measured structure had an imaginary mode, and in 7 crystals whose lowest mode was at 20i to 73i cm⁻¹, VASP's lay within 9 cm⁻¹ of it."}, "notes": ["Wavevectors q are in the reciprocal axes of the conventional cell.", "The remaining notes are on the crystal's structure and ground state.", "The gap in r²SCAN+rVV10 is typically 20 to 30% too narrow, by our tests."], "values": {"conductivity_W_per_m_K": null}, "structure": {"cell": {"a": 13.952, "b": 5.232, "c": 5.235, "beta": 108.26}, "sites": [["Mg", "2a", 0, 0, 0], ["H", "8j", 0.1539, 0.1484, 0.8249], ["Cl", "4i", 0.3754, 0, 0.6743], ["O", "4i", 0.1207, 0, 0.8675], ["O", "4i", 0.3243, 0, 0.8736], ["O", "4i", 0.3062, 0, 0.4061], ["O", "8j", 0.0598, 0.2756, 0.2922]], "relaxed_in": "r²SCAN+rVV10", "starting_structure": "a measured one from the Crystallography Open Database"}, "ground_state": {"method": "r²SCAN+rVV10", "program": "our DFT code", "energy_above_hull_meV_per_atom": 47, "magnetic_order": "none"}, "notes_on_the_results": {"notes": ["No conductivity was calculated, since the Boltzmann equation needs every phonon to be real.", "There are imaginary modes at 6 of the 6 wavevectors that were calculated. The lowest calculated mode is 61i cm⁻¹ at the zone-boundary point q = (1, 0, 0). It has 97% of its kinetic energy on O. O moves furthest. So the crystal would distort at 0 K, unless zero-point motion prevents it. Heat can make such a structure stable, which harmonic phonons can't show.", "The remaining notes are on the crystal's structure and ground state.", "Its volume ends 6% smaller than in the measured structure from which it began. The calculation leaves out thermal and zero-point expansion."]}, "run_times": {"this_property": ["Our DFT code, r²SCAN+rVV10 single point (17 atoms, 72 k-points): 13 s on 4 vCPUs (AMD EPYC).", "Our DFT code, r²SCAN+rVV10 single point, 134 runs: from 7 s (17 atoms, 72 k-points) to 14 s (34 atoms, 36 k-points) on 16 vCPUs (AMD EPYC), summing to 24 min.", "Our DFT code, r²SCAN DFPT permittivity and Born charges with their ground state (17 atoms, 60 k-points, further k-points of its own for the field's response): 12 s on 16 vCPUs (AMD EPYC).", "phonopy, phonon spectrum and thermal properties from given force constants (17 atoms): 9 s on 4 vCPUs (AMD EPYC).", "phonopy, phonon density of states from given force constants (17 atoms): 5 s on 4 vCPUs (AMD EPYC).", "Together these used 6.5 vCPU-hours."]}}